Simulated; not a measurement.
{"formula": "VGa12Al6", "space_group": "R-3", "property": "Bader charges", "method": {"name": "r²SCAN, with Bader's analysis of the density", "program": "our DFT code", "known_error": "In our tests on over 100 crystals, our DFT code's and VASP's mean charges of an element differed by 0.01 e in the median, and by about 0.3 e at most, in perchlorates, where our DFT code's match a calculation with all the electrons."}, "notes": ["Sites are numbered by element in the order of the structure's list, and are given only where an element's atoms differ by 0.05 e or more.", "A Bader charge is not an oxidation state: in a salt it's usually smaller, and in an alloy it also counts how the atoms share the space.", "Our own script averages the atoms' charges, and gives any maximum of the density on a bond between two like atoms of a non-metal or metalloid to those atoms.", "Electrons between the atoms, as in an electride, count as an atom's unless the density has a maximum there."], "caution": "The crystal's structure or ground state is in some doubt; see the notes after the results.", "structure": {"cell": {"a": 10.611, "c": 10.236}, "sites": [["V", "3a", 0, 0, 0], ["Ga", "18f", -0.0455, 0.1273, 0.7909], ["Ga", "18f", 0.0087, 0.2012, 0.4193], ["Al", "18f", 0.056, 0.5727, 0.6203]], "relaxed_in": "r²SCAN", "starting_structure": "a calculated one from the Alexandria database"}, "values": {"mean_charges_e": {"V": 0.23, "Ga": -0.33, "Al": 0.61}, "charges_of_unlike_sites_e": {"Ga1": -0.44, "Ga2": -0.21}, "mean_basin_volumes_Å3": {"V": 12.7, "Ga": 19.7, "Al": 13.9}}, "ground_state": {"method": "r²SCAN", "program": "our DFT code", "energy_above_hull_meV_per_atom": 75, "magnetic_order": "none"}, "notes_on_the_results": {"notes": ["The remaining notes are on the crystal's structure and ground state.", "The crystal's relaxation moved far from the starting structure."]}, "run_times": {"this_property": ["Our DFT code, r²SCAN single point with Bader charges (19 atoms, 275 k-points): 47 s on 16 vCPUs (Intel Xeon)."]}}